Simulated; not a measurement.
{"what": "Modifying a surface, as before an etch: added O, on bare diamond(100), with symmetric dimers (2×1)", "coverage": "8 O atoms in the cell, which is 7.9 per nm², or 1/2 for each (1×1) cell of the unreconstructed face", "series": "The coverage changes, through 1, 4, 8, 16 and 24 in the cell.", "method": "Plane-wave PAW DFT in our DFT code, with a smooth cutoff centred on 570 eV, a Γ-centred 3×3 mesh, a dipole correction, and Gaussian smearing of 0.02 eV, extrapolated to zero. Slabs and gases were relaxed in r²SCAN+rVV10. RPBE, rev-vdW-DF2 and HSE06 are single points on the r²SCAN+rVV10 structures and lattice, and of those only rev-vdW-DF2 has dispersion. The cell keeps the untreated lattice, so a modified layer can be strained. Energies have no zero-point, thermal or spin–orbit terms, and none is a barrier. Each slab's energy had a search for lower electronic states, spin-polarised ones included (a lighter one in HSE06). Each gas is the lowest of a few shapes, in each functional's own lowest spin, which needn't be the measured ground state.", "starting_surface": "C₁₂₈H₁₆, over 101.2 Å². The slab was cut from the bulk crystal, with 8 atomic layers and a back of H-ended dimers. The lowest 3 layers and their H are held. In r²SCAN+rVV10 this slab is slightly lower with weak magnetic moments, which may be an artefact of the functional.", "search": "Basin hopping with short anneals, on the learned potentials PET-MAD-XS and PET-MAD-S (1.6), which have no spin, tried 11,043 structures, with the added atoms on the surface, in its bonds and beneath it. From the lowest, 200 more were tried on another learned potential. The lowest structures at a lower coverage (repeated at other sites) were also tried here, first on a learned potential. The structure shown was missed by this coverage's own search, and made by repeating a lower coverage's changes at other sites. The surface's own atoms could move, but none was added or lost. A structure didn't count if a molecule had come off, if two like added atoms had bonded, if one lay among the held atoms, or if it stood over 6 Å above the starting top. DFT calculated 20 of them and relaxed 10, with PET-MAD-S choosing the optimiser's steps. The lowest in this cell needn't be the real surface's form, nor one that it can reach.", "known_errors": "This kind's check against measurements passed for structures, and missed for energies and levels. In r²SCAN+rVV10, 25 bond lengths of adatoms on metals, Si and Ge were off by a mean 1.3% (0.03 Å), and the commonest site was right in all 30 layers, though for I on Ni(100) the lowest structure was a rebuilt one, and not the measured overlayer. It overbound H, O, Cl and I on metals by a mean 12% of the bond to the free atom (0.41 eV in 14 cases, against a mark of 8%), and by 28% in the four with a halogen. On those 14, rev-vdW-DF2 erred by 12% and RPBE by 5%. They take the lowest calculated coverage, which can be below the measured one. In r²SCAN+rVV10, eight changes of a work function, ionisation energy or electron affinity were off by a mean 38% (0.51 eV, against a mark of 25%), and 11 of 12 measured signs were right. The largest error was 87% (2.6 eV), for O on diamond, where the search found a rebuilt layer that the real surface needn't have. No binding energy was checked on a semiconductor. Against nine measured enthalpies of reactions among main-group gases, the bare electronic energies were off by a mean 2% (0.16 eV) in r²SCAN+rVV10, 8% in RPBE, 5% in rev-vdW-DF2 and 2% in HSE06. Against four of tungsten's fluorides, which also lack spin–orbit coupling, r²SCAN+rVV10 overbound by a mean 7% (0.9 eV). Removal energies haven't been checked against measurements, and aren't etch rates. They can jump by several eV between coverages, with how well the hole heals. Of about 1,600 whose remaining atoms another calculation also reached, a fifth were over 10% lower with the rest in its lowest known form. RPBE's removal energies can be far below the others'. In one test each on Si, TiN and HfO₂, relaxing the slabs in RPBE at its own volume raised them by 1, 5 and 19% (up to 0.65 eV), which closed under a fifth of that difference. A second search, twice as hard and from another seed, ended over 0.05 eV a cell above or below the first in 3 of 78 plain overlayers, and in 33 of 76 rebuilt layers. Those 33 differed by a median 3% of the mean reaction energy (0.04 eV), and four by over 10%. On the same structures and one k-point, VASP differed from our DFT code by a mean 0.7% in both 173 reaction energies (0.01 eV) and 100 removal energies (0.03 eV). Lower structures can still have been missed. A rebuilt layer's shift of levels depends on the structure that its search ended in, which all the methods share. In 76 such layers a second search moved it by a mean 22% (0.24 eV) in r²SCAN+rVV10, and by up to 2 eV, with a change of sign. It moved 78 plain overlayers' shifts by a mean 4%, and seven of those by 0.05 to 0.5 eV.", "lowest_structure_in_r²SCAN+rVV10": "Back bonds broken in the cell: 6. Added atoms that lie beneath a neighbour: 0. Atoms other than H, N, O, S and halogens that lie over 1.2 Å from the starting places that they best match: 2 C (up to 4.0 Å; 2 lifted by over 1.5 Å, and at most 1.6). New bonds among the surface's own atoms: 2 C–C.", "reaction_energies_eV (negative is downhill)": [{"reaction": "1/2 O₂(g) → O(surface)", "mean_from_the_starting_surface": {"r²SCAN+rVV10": -2.89, "RPBE": -2.53, "rev-vdW-DF2": -2.83, "HSE06": -2.81}, "methods_on_its_sign": "they agree", "mean_from_4_to_8_in_the_cell": {"r²SCAN+rVV10": -2.86, "RPBE": -2.51, "rev-vdW-DF2": -2.8, "HSE06": -2.78}}, {"reaction": "O(g) → O(surface)", "mean_from_the_starting_surface": {"r²SCAN+rVV10": -5.72, "RPBE": -5.43, "rev-vdW-DF2": -5.91, "HSE06": -5.52}, "methods_on_its_sign": "they agree"}, {"reaction": "H₂O(g) → O(surface) + H₂(g)", "mean_from_the_starting_surface": {"r²SCAN+rVV10": -0.4, "RPBE": -0.17, "rev-vdW-DF2": -0.41, "HSE06": -0.19}, "methods_on_its_sign": "they agree"}], "taking_off_an_atom": {"about": "The energy to take one atom of the surface into the gas, alone or with ligands from within 5 Å. PET-MAD-S ranked up to 12 unlike atoms that have enough within that reach, mostly with only their own and the nearest others, and DFT relaxed what the easiest of those left behind. That had no further search, so each value is an upper bound on its reaction's energy in this cell. A lone atom was taken from a modified site. Bonds and moves are net changes, since a like atom can drop into the hole. Only these products were tried.", "from_this_surface": [{"leaves_as": "CO(g)", "its_unpaired_electrons_in_r²SCAN+rVV10": 0, "energy_eV": {"r²SCAN+rVV10": 2.41, "RPBE": 1.85, "rev-vdW-DF2": 2.32, "HSE06": 2.24}, "methods_on_the_sign": "they agree", "bonds_cut": {"C–C": 1, "C–O": 1}, "net_bonds_gained_by_the_rest": {"C–O": 1}, "its_ligands": "It had 1 of its 1 ligand already.", "atoms_tried": 10, "largest_move_of_the_rest_Å": 0.82}, {"leaves_as": "CO₂(g)", "its_unpaired_electrons_in_r²SCAN+rVV10": 0, "energy_eV": {"r²SCAN+rVV10": 1.46, "RPBE": 0.69, "rev-vdW-DF2": 1.34, "HSE06": 1.32}, "methods_on_the_sign": "they agree", "bonds_cut": {"C–C": 1, "C–O": 1}, "its_ligands": "It had 2 of its 2 ligands already.", "atoms_tried": 10, "largest_move_of_the_rest_Å": 0.14}], "from_the_starting_surface": [{"leaves_as": "C(g)", "its_unpaired_electrons_in_r²SCAN+rVV10": 2, "energy_eV": {"r²SCAN+rVV10": 9.87, "RPBE": 9.75, "rev-vdW-DF2": 10.45, "HSE06": 10.34}, "methods_on_the_sign": "they agree", "bonds_cut": {"C–C": 3}, "atoms_tried": 3, "largest_move_of_the_rest_Å": 0.55, "doubts": ["Some of these results are doubtful; see the notes after them."], "notes_on_the_results": {"doubts": ["In r²SCAN+rVV10 the program warned of: unconfirmed state.", "In RPBE the program warned of: unconfirmed state.", "In rev-vdW-DF2 the program warned of: unconfirmed state."]}}]}, "the_modified_layer": {"about": "All in r²SCAN+rVV10, as means over each group. For the surface's own atoms, two numbers are the values before and after the modification. Bonds are judged by distance. A back bond joins two of the starting surface's atoms, other than H and terminal groups, and counts as broken once it's 25% longer or another atom has gone into it. ICOHP (more negative for a stronger covalent bond, and not a bond energy) and the bond order ICOBI come from our DFT code's own, still provisional projection, and compare only between bonds of the same elements. Bader's charges are left out where their basins are in doubt. Löwdin's depend on the projection, and show only trends.", "added_atoms": [{"atoms": "4 O, bonded to 2 C", "height_over_those_Å": 0.74, "Bader_charge_e": -1.0, "Löwdin_charge_e": -0.3, "O–C": {"length_Å": 1.432, "ICOHP_eV": -11.49, "ICOBI": 0.94}}, {"atoms": "4 O, bonded to 1 C", "height_over_those_Å": 1.06, "Bader_charge_e": -1.14, "Löwdin_charge_e": -0.28, "O–C": {"length_Å": 1.187, "ICOHP_eV": -22.7, "ICOBI": 1.9}}], "lowest_and_highest_added_atom_over_the_starting_top_Å": [0.09, 2.55], "mean_distance_to_the_nearest_like_added_atom_Å": {"O": 2.59}, "the_surface's_atoms": [{"atoms": "8 C, bonded to 1 O of the added atoms", "rise_Å": 0.05, "Bader_charge_e": [0.0, 0.64], "change_of_Löwdin_charge_e": 0.26, "size_of_the_Hirshfeld_moment_μB": [0.13, 0.01], "back_bonds_an_atom": {"before": 3.5, "kept": 2.8, "broken": 0.8}, "kept_back_bonds": {"to": "C", "length_Å": [1.518, 1.541], "ICOHP_eV": [-11.31, -10.66], "ICOBI": [1.015, 0.937]}}, {"atoms": "2 lifted C, bonded to 2 O of the added atoms", "rise_Å": 1.59, "Bader_charge_e": [-0.04, 1.67], "change_of_Löwdin_charge_e": 0.6, "size_of_the_Hirshfeld_moment_μB": [0.26, 0], "back_bonds_an_atom": {"before": 3.0, "kept": 0.0, "broken": 3.0, "new": {"C": 1.0}}}], "broken_back_bonds_in_the_cell": 6, "the_cell's_net_and_summed_absolute_moments_μB": {"before": [0.0, 4.2], "after": [-0.0, 1.2]}}, "levels_eV": {"about": "The edges are the highest filled and lowest empty levels on the mesh, from the vacuum over the top face. The whole slab's are often states of its untreated back, so the upper half's take only levels with a third or more of their weight above about the starting slab's middle, and can jump by 1 eV or more as a level crosses that share. They are a thin slab's, which may be surface states, and aren't the bulk's ionisation energy or electron affinity.", "edges": {"r²SCAN+rVV10": {"before": {"whole_slab": [-5.97, -4.09], "upper_half": [-5.97, -4.09]}, "after": {"whole_slab": [-8.24, -5.82], "upper_half": [-8.24, -5.82]}}, "HSE06": {"before": {"whole_slab": [-6.35, -3.8], "upper_half": [-6.35, -3.8]}, "after": {"whole_slab": [-8.83, -5.41], "upper_half": [-8.83, -5.41]}}}, "rise_of_the_vacuum_level_over_the_held_atoms'_potential": {"r²SCAN+rVV10": 1.9, "RPBE": 1.74, "rev-vdW-DF2": 1.73, "HSE06": 1.95}}, "other_structures": {"others_that_r²SCAN+rVV10_relaxed_to_within_0.01_to_0.2_eV_a_cell": 3, "some_with_other_sites_or_bonds (which needn't be the next lowest)": [{"r²SCAN+rVV10_energy_above_this_one_eV_a_cell": 0.12, "added_atoms": "8 O bonded to 2 C. Broken bonds of the surface's own: 4."}, {"r²SCAN+rVV10_energy_above_this_one_eV_a_cell": 0.41, "added_atoms": "8 O bonded to 1 C. Broken bonds of the surface's own: 4."}]}, "structure": {"about": "Relaxed in r²SCAN+rVV10, in Cartesian Å, and without its 64 deepest atoms.", "cell": [[10.062, 0.0, 0.0], [0.0, 10.062, 0.0], [0.0, 0.0, 27.0]], "added": ["O 7.55 1.22 11.58", "O 2.52 6.25 11.58", "O 7.55 3.30 10.56", "O 2.52 8.33 10.56", "O 7.55 6.04 10.35", "O 2.52 1.01 10.35", "O 2.52 3.73 9.12", "O 7.55 8.76 9.12"], "others": ["C 7.55 1.91 10.62", "C 2.52 6.94 10.62", "C 7.55 6.30 9.18", "C 2.52 1.27 9.18", "C 7.55 3.31 9.12", "C 2.52 8.34 9.12", "C 7.55 1.74 9.10", "C 2.52 6.77 9.10", "C 0.04 3.23 9.02", "C 4.99 3.23 9.02", "C 10.02 8.26 9.02", "C 5.07 8.26 9.02", "C 0.02 1.85 8.98", "C 10.04 6.88 8.98", "C 5.01 1.85 8.98", "C 5.05 6.88 8.98", "C 6.28 3.72 8.35", "C 8.82 3.72 8.35", "C 1.25 8.75 8.35", "C 3.79 8.75 8.35", "C 3.72 3.74 8.32", "C 1.31 3.74 8.32", "C 6.34 8.77 8.32", "C 8.75 8.77 8.32", "C 6.30 6.37 8.32", "C 8.79 6.37 8.32", "C 1.27 1.34 8.32", "C 3.76 1.34 8.32", "C 6.29 1.37 8.32", "C 1.26 6.40 8.32", "C 3.78 6.40 8.32", "C 8.81 1.37 8.32", "C 6.27 5.03 7.50", "C 8.82 5.03 7.50", "C 1.24 0.00 7.50", "C 3.79 0.00 7.50", "C 1.25 5.05 7.50", "C 3.78 5.05 7.50", "C 6.28 0.02 7.50", "C 8.81 0.02 7.50", "C 1.32 2.56 7.33", "C 3.71 2.56 7.33", "C 6.35 7.59 7.33", "C 8.74 7.59 7.33", "C 6.30 2.57 7.30", "C 8.79 2.57 7.30", "C 3.76 7.60 7.30", "C 1.27 7.60 7.30", "C 7.55 5.04 6.58", "C 2.52 0.00 6.58", "C 2.52 5.05 6.58", "C 7.55 0.02 6.58", "C 5.03 5.04 6.57", "C 0.00 5.04 6.57", "C 5.03 0.01 6.57", "C 10.06 0.01 6.57", "C 5.02 2.56 6.47", "C 0.01 2.56 6.47", "C 5.04 7.59 6.47", "C 10.05 7.59 6.47", "C 7.55 2.56 6.44", "C 2.52 7.59 6.44", "C 2.52 2.56 6.44", "C 7.55 7.59 6.44", "C 5.04 6.29 5.69", "C 5.03 1.26 5.69", "C 10.06 6.29 5.69", "C 0.00 1.26 5.69", "C 7.55 6.29 5.68", "C 2.52 1.26 5.68", "C 2.52 6.29 5.68", "C 7.55 1.26 5.68", "C 5.03 3.81 5.57", "C 0.01 3.81 5.57", "C 5.04 8.84 5.57", "C 10.06 8.84 5.57", "C 7.55 3.82 5.56", "C 2.52 8.85 5.56", "C 2.52 3.82 5.56", "C 7.55 8.85 5.56"]}, "run_times": ["r²SCAN+rVV10 relaxation of the starting surface in our DFT code, with other functionals' single points (144 atoms): 2,129 s on 16 vCPUs (AMD EPYC).", "r²SCAN+rVV10 relaxations of a gas in our DFT code, with other functionals' single points, 7 runs (1 to 3 atoms): 29 to 800 s each on 8 vCPUs (AMD EPYC).", "relaxations with the treatment undone, on the learned potential PET-MAD-S (1.6): 31 s on 16 vCPUs (Intel Xeon 6975P-C).", "r²SCAN+rVV10 relaxations of the surfaces that products leave behind, in our DFT code, with other functionals' single points, 2 runs (143 to 149 atoms): 2,890 to 5,502 s each on 16 vCPUs (AMD EPYC).", "HSE06 single points in our DFT code, from r²SCAN+rVV10's states (143 atoms): 88 s on one H200.", "basin hopping on the learned potentials PET-MAD-XS and PET-MAD-S (1.6), 2 runs (152 atoms): 2,136 to 3,800 s each on 16 vCPUs (AMD EPYC).", "random changes to structures, with no calculation: 18 s on 4 vCPUs (AMD EPYC).", "relaxations with a learned potential, and not DFT, 2 runs (152 atoms): 2 to 37 s each on one shared H100.", "r²SCAN+rVV10 relaxations of a coverage's candidates in our DFT code, with other functionals' single points, 2 runs (152 atoms): 6,054 to 10,804 s each on 16 vCPUs (AMD EPYC, AMD EPYC 9755).", "HSE06 single points in our DFT code, from r²SCAN+rVV10's states (150 atoms): 211 s on one H100."]}